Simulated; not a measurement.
{"formula": "Al2BiSb", "space_group": "I-42d", "property": "point defect", "of": {"defect": "interstitial H"}, "method": {"name": "DD-RSH-CAM supercell at one k-point, with the atoms held where r²SCAN+rVV10 left them after a search in PBEsol, and corrected for its size", "program": "Our DFT code for the hybrid's energies, with VASP 6.6.1 for the search and the defect's orbitals, our DFT code for the band gap and the permittivities, and pydefect 0.10.1 for the correction", "known_error": "Hydrogen's levels were 0.13 eV from measured ones on average in eight semiconductors. Those checks against measurement, and any on this hybrid's levels in the notes, took its energies from VASP, and weren't repeated with our DFT code's, which are used here."}, "notes": ["Charges from +1 to −1 were calculated, in a supercell of 48 atoms whose images lie 11.7 Å apart. There, at one mean-value k-point, away from Γ, VASP relaxed eleven defect structures with PBEsol, and then, with r²SCAN+rVV10, the best at each charge that the defect held. A relaxation stops, often at its first step in the second functional, once it is predicted to gain under 4 meV more in the first or 8 meV in the second, and that gain is counted. One that runs out of steps may have up to 50 meV left. The size correction (after Kumagai and Oba) uses a static permittivity of 13.4.", "Only its likeliest places were calculated, so a lower one may have been missed. Only the nearest neighbours are listed, so longer bonds may be left out.", "The remaining notes are on the crystal's structure and ground state.", "The ground state's two gaps alone don't show whether spin–orbit coupling has inverted the bands.", "Without spin–orbit coupling, the gap in r²SCAN+rVV10 of a compound of Pb, Bi or Po can be far wider than the real one, as it is in PbTe and Bi₂Te₃.", "With spin–orbit coupling a gap in r²SCAN+rVV10 is usually too narrow, unless the bands are inverted, so it needn't be nearer the real one than the gap without."], "structure": {"cell": {"a": 6.247, "c": 12.489}, "sites": [["Al", "8d", 0.2591, 0.25, 0.125], ["Bi", "4a", 0, 0, 0], ["Sb", "4b", 0, 0, 0.5]], "relaxed_in": "r²SCAN+rVV10", "starting_structure": "a calculated one from the Alexandria database"}, "values": {"host_band_gap_eV": 1.35, "stable_charges": [1, -1], "transition_levels": [{"charges": "+1/-1", "above_valence_band_eV": 0.41, "below_conduction_band_eV": 0.94}]}, "ground_state": {"method": "r²SCAN+rVV10", "program": "our DFT code", "energy_above_hull_meV_per_atom": 14, "magnetic_order": "none"}, "notes_on_the_results": {"notes": ["VASP then ran DD-RSH-CAM on three of the defect's structures and on the perfect cell, with the atoms held. Those are the states that were stable in r²SCAN or might become so, and the hybrid hasn't tested any other charge. The valence-band top is the perfect cell's highest level, moved by r²SCAN's step from its k-point to the true top, and the gap of 1.3 eV is DD-RSH-CAM's by our DFT code. These values leave out spin–orbit coupling, which narrows the ground state's gap by 0.39 eV. DD-RSH-CAM's share of exact exchange falls from 100% at short range to 8% at long range, which is the inverse of the crystal's electronic permittivity, and is half way between at 0.4 Å. Our DFT code then ran each of VASP's DD-RSH-CAM supercells again, with its own PAW files, starting from VASP's spins, and sought no other spin. The hybrid's energies and forces, the potentials for its size corrections and the perfect cell's levels are all our DFT code's. VASP's runs give only the shapes and heights of the defect's orbitals, which decide whether a state counts, and the atoms' shares of the spin.", "As the Fermi level rises through the gap, the defect's charge goes from +1 to −1. (+1/−1) lies 0.41 eV above the valence-band top and 0.94 eV below the conduction-band bottom. It takes more than one electron at once (negative U), and there the charge 0 lies 0.38 eV higher by a hydrogen-like estimate.", "Counting from the valence-band top, the study from r²SCAN+rVV10's energies, in HSE06's gap of 1.3 eV, has (+1/−1) at 0.33 eV. That puts (+1/−1) 0.93 eV below HSE06's conduction-band bottom.", "At a charge of +1, it has 1 Al at 1.70 Å and 1 Bi at 1.92 Å. At a charge of −1, it has 2 Al at 1.77 to 1.80 Å, and 2 Al atoms have moved 0.6 to 0.7 Å towards it."]}, "run_times": {"this_property": ["Our DFT code, r²SCAN DFPT permittivity and Born charges with their ground state (8 atoms, 5×5×5 k-mesh, 9×9×9 k-mesh for the density and further k-points of its own for the field's response): 66 s on 16 vCPUs (AMD EPYC).", "Our DFT code, RPA@r²SCAN dielectric matrix at one q-point with its ground state (8 atoms, 4 k-points, 1,017 empty bands, 150 eV screening cutoff): 17 s on 16 vCPUs (AMD EPYC).", "Our DFT code, DD-RSH-CAM single point (8 atoms, 75 k-points): 3.7 min on 16 vCPUs (Intel Xeon).", "Our DFT code, DD-RSH-CAM's screened stand-in single point with band energies (8 atoms, 75 k-points, bands at 3 k-points): 69 s on 16 vCPUs (AMD EPYC).", "Our DFT code, r²SCAN single point, 2 runs (8 atoms): 5 s (36 k-points) and 8 s (147 k-points) on 4 vCPUs (AMD EPYC).", "Our DFT code, r²SCAN single point with band energies, 2 runs (8 atoms, 36 k-points): 6 s (bands at 14 k-points) and 10 s (bands at 49 k-points) on 4 vCPUs (AMD EPYC).", "Our DFT code, HSE06 single point with band energies (8 atoms, 75 k-points, bands at 3 k-points): 60 s on 16 vCPUs (AMD EPYC).", "Our DFT code, r²SCAN single point with band energies (8 atoms, 75 k-points, bands at 4 k-points): 6 s on 4 vCPUs (AMD EPYC).", "Our DFT code, r²SCAN DFPT Γ-point phonons, permittivity and Born charges with their ground state (8 atoms, 5×5×5 k-mesh, 9×9×9 k-mesh for the density and further k-points of its own for the field's response): 75 s on 16 vCPUs (AMD EPYC).", "pydefect, finite-size charge corrections, 15 runs: 2 to 3 s each on 4 vCPUs, summing to 35 s.", "Our DFT code, DD-RSH-CAM single point of a supercell, 4 runs (1 k-point): from 2.6 min (48 atoms) to 6.5 min (49 atoms, spin-polarised) on 4 vCPUs (Intel Xeon), summing to 19 min.", "Its runs, timed or not, include those on the perfect crystal, and the semilocal search for the defect's structures."]}}